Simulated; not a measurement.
{"title": "Diffusion of La through ordered Ti₂CN, by Ti vacancies", "series": ["Guests in ordered Ti₂CN, on the Ti site", "La in conducting nitrides, on a metal's site"], "method": "Plane-wave PAW DFT in our DFT code, in a neutral periodic cell of the ideal crystal, of fixed size, at 0 K, with no zero-point energy or spin–orbit coupling. The learned potential PET-OMat-S 1.0 proposed starting structures, and gives none of the values. r²SCAN relaxed them with quicker settings: a 2×2×2 k-mesh, a smearing of 0.2 eV, coarser grids, larger cores for a host's late metals, and plane waves that fade out around 390 eV. r²SCAN's energies are single points at those structures, on a 6×6×6 mesh (interpolated from a coarser one) with that cutoff at 510 eV and a search for lower electronic and magnetic states, and are extrapolated from a smearing of 0.1 eV to none. PBEsol, RPBE and optB86b-vdW gave single points on the coarse mesh, with spin only where r²SCAN has moments and with those structures stretched to each one's own lattice, and take r²SCAN's correction for the mesh.", "search": "The potential found 32 forms and tried 133 paths between them. r²SCAN then made 18 relaxations, screened the saddles that could matter by single points, and made 20 climbing-image elastic bands, from bent starts. No saddle's vibrations were calculated. The search allows one vacancy, within 5.4 Å of the guest, and at most one host atom on a wrong site, so it leaves out clusters of vacancies. This is diffusion through the perfect lattice, while in a real film grain boundaries are often much faster.", "definitions": "The migration barrier is the highest saddle of the lowest path found on which the guest can travel without end, over the defect's lowest form. The pair has to travel as a whole, so the vacancy must also get round the guest, or leave it and come back. A binding energy is positive where the two attract. The activation energies are the highest saddle over the lone guest on its site, with and without the cost of making the vacancy, and hold at low temperature while few guests are paired. But where a vacancy costs less than the binding energy, most guests on these sites are paired in equilibrium, so the one with equilibrium vacancies counts from the pair, and equals the migration barrier. Clusters aren't allowed for. A guest that prefers another sort of site has to pay that difference too. A removed host atom joins its own pure element (hexagonal close-packed Ti; diamond; N₂ gas), so energies for different sites aren't for one equilibrium. A relaxation volume is by how much the defect would swell the crystal at a fixed shape (which the bulk modulus also assumes), and directions are on the conventional cell's three axes.", "known_errors": "Against measurements, the main method's activation energies with equilibrium vacancies, taken at a pure element's chemical potential or midway between the two and not at these records' narrower limits, were 51% off on average (2.25 eV, and at worst 101% too high, for Mo in MoSi₂) for 10 cases in TiC, ZrC, NbC, NiAl, MoSi₂, TiSi₂, CoSi₂ and TiN, and 9 were too high. That misses our mark for the values. The other functionals erred alike. The cell's size and the search's limits explain a part. The rest, which wasn't tested, is probably that real samples are off stoichiometry, and diffuse by clusters of defects or along boundaries. So diffusion in a real film may be many decades faster. The barrier wasn't checked apart from the other terms. In tests, a final mesh 1.6 times as dense moved 9 barriers by 0.01 eV on average (0.4% of their size, and 0.03 eV at most), and 21 vacancies' formation energies by 0.03 eV on average (1.4% of their size, and 0.13 eV at most). Cells of twice the size moved 14 barriers by 0.09 eV on average (3.0% of their size, and 0.39 eV at most), and 12 vacancies' formation energies by 0.07 eV on average (2.3% of their size, and 0.29 eV at most). VASP in our DFT code's place moved 7 barriers by 0.01 eV on average (0.3% of their size, and 0.02 eV at most), and 4 vacancies' formation energies by 0.01 eV on average (0.3% of their size, and 0.02 eV at most). The search can miss a lower path or form. Of 53 routes that a test searched again, twice as hard and with other potentials, 4 ended with a saddle or a resting form over 0.1 eV lower, and 2 with one that much higher, by up to 23% of the barrier. Binding energies are less sure in proportion. The denser mesh moved 7 of them by 0.03 eV on average (9% of their size, and 0.06 eV at most), and the larger cells moved 10 by 0.04 eV (10%, and 0.14 eV at most).", "host": {"name": "ordered Ti₂CN", "structure": "rock salt with C and N in the γ-LiFeO₂ order, as a model of the random alloy", "space_group": "I4_1/amd (141)", "r²SCAN lattice constants, Å": [4.272, 4.272, 8.582], "r²SCAN bulk modulus, GPa": 280, "supercell": "128 sites, at least 12.08 Å from their images", "formation energy, eV per atom": {"r²SCAN": -1.54, "PBEsol": -1.47, "RPBE": -1.24, "optB86b-vdW": -1.49}, "r²SCAN mean Bader charges, e": {"Ti": 1.83, "C": -1.9, "N": -1.76}}, "values": {"migration barrier, eV": {"r²SCAN": 4.37, "PBEsol": 4.46, "RPBE": 4.02, "optB86b-vdW": 4.34}, "vacancy's formation energy, eV": {"against pure Ti": {"r²SCAN": 5.65, "PBEsol": 6.03, "RPBE": 5.2, "optB86b-vdW": 5.8}}, "activation energy with equilibrium vacancies, eV": {"against pure Ti": {"r²SCAN": 9.39, "PBEsol": 9.92, "RPBE": 8.69, "optB86b-vdW": 9.59}}, "binding energy of the lowest pair, eV": {"r²SCAN": 0.63, "PBEsol": 0.57, "RPBE": 0.53, "optB86b-vdW": 0.55}, "activation energy at a fixed concentration of vacancies, eV": {"r²SCAN": 3.74, "PBEsol": 3.89, "RPBE": 3.49, "optB86b-vdW": 3.79}, "r²SCAN binding energy of a pair 5.22 Å apart, partly with the quicker settings, eV": 0.01, "the path's highest hop that moves the guest": {"in which": "the guest moves 2.57 Å", "its top over the lowest pair, eV": {"r²SCAN": 2.4, "PBEsol": 2.36, "RPBE": 2.37, "optB86b-vdW": 2.38}}, "directions": "That barrier is for travel within the (0 0 1) plane or any equivalent. A vacancy that goes further than 5.4 Å from the guest wasn't tried, and might open more directions at that barrier.", "migration barrier in all three dimensions (an upper bound), eV": {"r²SCAN": 4.53, "PBEsol": 4.54, "RPBE": 4.18, "optB86b-vdW": 4.42}, "agreement": "r²SCAN, PBEsol, RPBE and optB86b-vdW put the migration barrier from 4.02 to 4.46 eV, a spread of 10% of r²SCAN's value."}, "rates": {"about": "Each is log₁₀ of a rate in s⁻¹, as ν exp(−E/kT) with that functional's energy. ν is 7.1 THz, the frequency in a sine-shaped well of the limiting hop's r²SCAN height, length and mass. That leaves out the entropy and the number of equivalent hops, which can add two or more decades, and an error of 0.1 eV is 0.75 decades at 400 °C.", "one pair's passages over the highest saddle": {"100 °C": {"r²SCAN": -46.2, "PBEsol": -47.4, "RPBE": -41.5, "optB86b-vdW": -45.8}, "400 °C": {"r²SCAN": -19.9, "PBEsol": -20.6, "RPBE": -17.3, "optB86b-vdW": -19.6}, "800 °C": {"r²SCAN": -7.7, "PBEsol": -8.1, "RPBE": -6.0, "optB86b-vdW": -7.5}}}, "the lowest form, in r²SCAN": {"form": "The guest is on a site of Ti, 0.32 Å from its centre. Empty site: Ti (2.7 Å from the guest).", "guest's nearest atoms' distances, Å": {"N": [2.24, 2.35, 2.35], "C": [2.27, 2.43, 2.5]}, "guest's Bader charge, e": 1.58, "guest's Bader volume, Å³": 15.5, "guest's moment, μB": 0.0, "relaxation volume, Å³": 16.3, "atoms around the guest (x y z from it, Å)": "N 0.00 0.43 -2.20; C 0.00 -2.22 0.48; N 2.33 0.18 0.25; N -2.33 0.18 0.25; C 0.00 2.42 0.24; C 0.00 0.17 2.50; Ti 2.22 0.17 -1.99; Ti -2.22 0.17 -1.99; Ti 2.19 -2.05 0.21; Ti -2.19 -2.04 0.21; Ti 0.00 2.39 -1.97; Ti 0.00 -2.01 2.44; Ti 2.16 2.35 0.21; Ti -2.16 2.35 0.21; Ti 2.14 0.16 2.43; Ti -2.14 0.16 2.43; Ti 0.00 2.32 2.37; C -2.16 -1.94 -1.88; C 2.16 -1.94 -1.88"}, "the highest saddle, in r²SCAN": {"on a hop in which": "an atom of Ti moves 2.85 Å", "that atom's nearest atoms' distances, Å": {"N": [1.86, 2.26], "C": [1.9, 2.06]}, "guest's nearest atoms' distances, Å": {"N": [2.27, 2.33, 2.42], "C": [2.33, 2.4, 2.42]}, "guest's Bader charge, e": 1.57, "guest's Bader volume, Å³": 15.4, "guest's moment, μB": 0.0, "relaxation volume, Å³": 22.9, "atoms around the guest (x y z from it, Å)": "N -2.23 0.37 0.10; N 0.18 0.19 -2.31; C 0.07 -2.33 0.00; C 0.13 0.15 2.39; C 0.14 2.41 0.09; N 2.41 0.15 0.08; Ti 0.26 -1.94 -2.29; Ti -2.08 0.23 -2.17; Ti -2.02 0.14 2.31; Ti 2.30 -2.05 0.06; Ti 0.09 -2.05 2.30; Ti -2.05 2.36 0.06; Ti 0.14 2.35 -2.10; Ti 2.34 0.17 -2.14; Ti 2.26 0.14 2.28; Ti 0.13 2.32 2.23; Ti 2.29 2.31 0.06; C -1.98 -1.76 -2.27"}, "path": {"about": "Energies here are r²SCAN's with the quicker settings, over form A, which is the lowest with the final ones. These hops can be repeated without end, and each round advances the guest by 3.02 Å along [1 -1 0] on average.", "forms": {"A": {"energy, eV": 0.0, "form": "The guest is on a site of Ti, 0.32 Å from its centre. Empty site: Ti (2.7 Å from the guest)."}, "B": {"energy, eV": 0.24, "form": "The guest is on a site of Ti, 0.54 Å from its centre. Empty or shared sites: C (1.7 Å from the guest), Ti (2.5 Å from the guest). An atom of C (2.5 Å from the guest) lies off the sites, 1.35 Å from an atom of C."}, "C": {"energy, eV": 0.0, "form": "The guest is on a site of Ti, 0.6 Å from its centre. Empty or shared sites: C (1.6 Å from the guest), Ti (2.5 Å from the guest). An atom of C (2.8 Å from the guest) lies off the sites, 1.4 Å from an atom of N."}, "D": {"energy, eV": 3.0, "form": "The guest is on a site of Ti, 0.36 Å from its centre. Empty or shared sites: C (1.8 Å from the guest), Ti (4.3 Å from the guest). An atom of C (2.6 Å from the guest) lies off the sites, 1.44 Å from an atom of C."}, "E": {"energy, eV": 1.21, "form": "The guest is on a site of Ti, 0.09 Å from its centre. Empty site: Ti (4.2 Å from the guest)."}, "F": {"energy, eV": 0.53, "form": "The guest is on a site of Ti, 0.11 Å from its centre. Empty site: Ti (5.2 Å from the guest)."}, "G": {"energy, eV": 0.31, "form": "The guest is on a site of Ti, 0.25 Å from its centre. Empty site: Ti (2.8 Å from the guest)."}}, "hops": [{"from": "A", "to": "B", "in which": "an atom of C moves 1.8 Å", "top, eV": 2.18}, {"from": "B", "to": "C", "in which": "an atom of C moves 0.48 Å and an atom of N moves 0.46 Å", "top, eV": 0.44}, {"from": "C", "to": "D", "in which": "an atom of Ti moves 2.5 Å", "top, eV": 4.11}, {"from": "D", "to": "E", "in which": "an atom of C moves 1.54 Å", "top, eV": 3.76}, {"from": "E", "to": "D", "in which": "an atom of C moves 1.54 Å", "top, eV": 3.76}, {"from": "D", "to": "C", "in which": "an atom of Ti moves 2.5 Å", "top, eV": 4.11}, {"from": "C", "to": "B", "in which": "an atom of C moves 0.48 Å and an atom of N moves 0.46 Å", "top, eV": 0.44}, {"from": "B", "to": "A", "in which": "an atom of C moves 1.8 Å", "top, eV": 2.18}, {"from": "A", "to": "F", "in which": "an atom of Ti moves 2.8 Å", "top, eV": 4.24}, {"from": "F", "to": "G", "in which": "an atom of Ti moves 2.85 Å", "top, eV": 4.36}, {"from": "G", "to": "G", "in which": "the guest moves 2.57 Å", "top, eV": 2.38}, {"from": "G", "to": "F", "in which": "an atom of Ti moves 2.85 Å", "top, eV": 4.36}, {"from": "F", "to": "A", "in which": "an atom of Ti moves 2.8 Å", "top, eV": 4.24}]}, "run_times": ["r²SCAN relaxation of the perfect supercell, in our DFT code (128 atoms): 63 s on 16 vCPUs (AMD EPYC).", "r²SCAN single points at the full cutoff, on the fine mesh with a search for lower electronic states, and on the coarse mesh, in our DFT code, 2 runs (127 to 128 atoms): 909 to 1,407 s each on 16 vCPUs (AMD EPYC).", "single points in PBEsol, RPBE, optB86b-vdW, in our DFT code, 2 runs (127 to 128 atoms): 143 to 156 s each on 8 vCPUs (AMD EPYC).", "relaxations of a reference crystal or molecule in each functional, in our DFT code, 10 runs (2 to 8 atoms): 5 to 119 s each on 8 vCPUs (AMD EPYC).", "a search for forms and paths with the learned potential PET-OMat-S 1.0, which only proposes structures (127 atoms): 1,965 s on 8 vCPUs (AMD EPYC).", "a stretch of the search for the lowest path, which is many r²SCAN relaxations and elastic bands, in our DFT code (127 atoms): 313 s on one H100.", "r²SCAN single points at the full cutoff, on the fine mesh with a search for lower electronic states, and on the coarse mesh, in our DFT code, 8 runs (127 to 128 atoms): 38 to 54 s each on one H100.", "single points in PBEsol, RPBE, optB86b-vdW, in our DFT code, 2 runs (127 to 128 atoms): 13 to 45 s each on one H100.", "a search for single sites' forms with the learned potential PET-OMat-S 1.0, which only proposes structures, 2 runs (127 to 128 atoms): 96 to 212 s each on 4 vCPUs (AMD EPYC, Intel Xeon).", "r²SCAN relaxations of one site, in our DFT code, 2 runs (127 to 128 atoms): 90 to 420 s each on 8 vCPUs (AMD EPYC, AMD EPYC 9755)."]}